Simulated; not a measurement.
{"formula": "Sn2SbAs", "space_group": "R3m", "property": "plasma frequency and Fermi velocity", "method": {"name": "r²SCAN+rVV10", "program": "The DFT code and BoltzTraP2 26.3.1", "known_error": "In our tests on 28 metals, its plasma frequencies missed the measured ones by 13% in the median and were mostly too high, most of all in the magnets Fe and FeSn, at 1.7 and 2.6 times the measured."}, "notes": ["BoltzTraP2 interpolated the bands from 213 irreducible k-points. The sums over the Fermi surface are at 300 K, without spin–orbit coupling. The plasma frequency is Drude's, unscreened. All electrons are taken to have one mean free path λ, which isn't calculated. Correlations that make electrons heavier are left out."], "structure": {"cell": {"a": 4.049, "c": 22.082}, "sites": [["Sn", "3a", 0, 0, 0], ["Sn", "3a", 0, 0, 0.1804], ["Sb", "3a", 0, 0, 0.4219], ["As", "3a", 0, 0, 0.5932]], "relaxed_in": "r²SCAN+rVV10", "starting_structure": "a calculated one from the Alexandria database"}, "values": {"plasma_frequency_eV": 5.92, "rms_fermi_velocity_1e5_m_per_s": 9.28, "resistivity_times_mean_free_path_1e-16_ohm_m2": 14.2, "lowest_plasma_frequency_eV": 5.3, "highest_plasma_frequency_eV": 7.0, "resistivity_times_mean_free_path_along_best_axis_1e-16_ohm_m2": 11.3, "resistivity_times_mean_free_path_along_worst_axis_1e-16_ohm_m2": 16.2}, "ground_state": {"method": "r²SCAN+rVV10", "program": "dft", "energy_above_hull_meV_per_atom": 89, "magnetic_order": "none"}, "notes_on_the_results": {"notes": ["The plasma frequency is 5.30 eV in the ab plane and 7.00 along c, with a root mean square of 5.92. On their own k-mesh, these sums have 0.41 states per eV and atom at the Fermi level.", "The resistivity times λ is 16.2 × 10⁻¹⁶ Ω m² in the ab plane and 11.3 along c, with a harmonic mean of 14.2."]}, "run_times": {"this_property": ["r²SCAN+rVV10 single point with band energies, 2 runs (4 atoms, 500 k-points): 12 s (bands at 98 k-points) and 14 s (bands at 213 k-points) on 4 vCPUs (AMD EPYC).", "r²SCAN+rVV10 single point with band energies (4 atoms, 500 k-points, bands at 320 k-points): 8 s on 16 vCPUs (AMD EPYC).", "BoltzTraP2, band interpolation and Boltzmann transport, 2 runs (4 atoms, 4 bands): 10 s (213 irreducible k-points) and 11 s (98 irreducible k-points) on 4 vCPUs (Intel Xeon).", "Together these used 5.3 vCPU-minutes."]}}